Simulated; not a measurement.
{"formula": "Rb4K2Hg2O", "space_group": "C2/m", "property": "relaxed structure and formation energy", "method": {"name": "r²SCAN", "program": "dft", "known_error": "On layered and molecular crystals in our tests, it missed measured formation enthalpies by 0.09 eV per atom on average, and without dispersion forces made volumes 4% too large. Its competing phases and elements may have used any of our builds. Put on one zero, their energies agreed within 0.13 meV per atom in nine of ten, but about one magnetic run in fifty ended in another state."}, "notes": ["A learned potential took the relaxation's first steps, and DFT finished it. No distortion of lower symmetry was looked for, except any that an order of spins or orbitals brings, so the crystal may be unstable against one.", "The values with spin–orbit coupling rest on a further run, with no atom moved and the spins started along c. All the others leave it out.", "The hull is built from a list of measured and predicted phases of these elements, in the same method. Most of those were relaxed by a learned potential and then loosely by DFT, which in a few left the potential's cell as it was.", "The states at the Fermi level are averaged over about 0.1 eV.", "The formation energy is relative to bcc Rb, bcc K, solid Hg and O₂ molecules.", "Our list of phases has no other structure of this formula, so none was compared."], "caution": "Some of these results are doubtful; see the notes after them.", "values": {"formation_energy_eV_per_atom": -0.458, "energy_above_hull_meV_per_atom": 42, "cohesive_energy_eV_per_atom": 1.4, "band_gap_eV": 0.0, "states_at_fermi_level_per_eV_per_atom": 0.51, "unenhanced_sommerfeld_coefficient_mJ_per_K2_per_mol_of_atoms": 1.21, "density_g_per_cm3": 3.36, "volume_Å3_per_atom": 45.94, "magnetic_order": "ferromagnetic", "kind_of_order_is_decided_in_this_method": false, "net_moment_μB_per_formula_unit": 0.44, "formation_energy_with_spin_orbit_eV_per_atom": -0.466, "band_gap_with_spin_orbit_eV": 0.0, "dimensions_of_bonding": 1, "is_polar": false, "nearest_neighbours_Å": {"K–O": 2.57, "Rb–O": 2.76, "Hg–Hg": 2.94}, "neighbours": {"Rb": "1 O at 2.76 Å", "K": "1 O at 2.57 Å and 1 Hg at 3.59 Å (O–K–Hg 102°)", "Hg": "1 Hg at 2.94 Å and 1 K at 3.59 Å", "O": "2 K at 2.57 Å and 4 Rb at 2.76 Å [OK₂Rb₄ octahedron]"}, "shortest_distances_of_other_pairs_Å": {"Rb–K": 3.74, "Rb–Hg": 3.83, "Rb–Rb": 3.89}, "lowest_mixture_of_other_formulas": [{"formula": "RbHg", "space_group": "P-1", "share_of_atoms": 0.444, "formation_energy_eV_per_atom": -0.25, "structure_is_by_analogy": true}, {"formula": "K2O", "space_group": "Fm-3m", "share_of_atoms": 0.333, "formation_energy_eV_per_atom": -1.167, "structure_is_from": "the Materials Project"}, {"formula": "Rb", "share_of_atoms": 0.222}], "energy_above_that_mixture_meV_per_atom": 42}, "structure": {"cell": {"a": 13.278, "b": 8.57, "c": 7.904, "beta": 66.83}, "sites": [["Rb", "8j", 0.0966, 0.2272, 0.7381], ["K", "4i", 0.1652, 0, 0.0915], ["Hg", "4i", 0.3923, 0, 0.6537], ["O", "2a", 0, 0, 0]], "relaxed_in": "r²SCAN", "before_relaxation": {"source": "a calculated one from the Alexandria database", "space_group": "C2/m", "cell": {"a": 14.06, "b": 8.285, "c": 7.144, "beta": 96.94}, "sites": [["Rb", "8j", 0.0851, 0.2399, 0.8026], ["K", "4i", 0.1506, 0, 0.2563], ["Hg", "4i", 0.3337, 0, 0.7213], ["O", "2a", 0, 0, 0]]}}, "notes_on_the_results": {"notes": ["The crystal's relaxation moved far from the starting structure.", "The strongest bonds, judged by their lengths, form chains, and the shortest contact between those is Rb–Hg at 3.83 Å.", "The magnetic order is undecided, since no order with opposed spins was tried. DFT often gives a metal weak moments that the real one lacks, so this one's may not be real.", "Its states at the Fermi level have no value with spin–orbit coupling, since the ground state and the further runs with it and without it don't all have the same net moment, which may or may not be the coupling's doing."]}, "run_times": {"relaxation_and_ground_state": ["The learned potential PET-MAD, first guess at the structure, which DFT may not use (9 atoms): 20 s on 4 vCPUs (AMD EPYC).", "r²SCAN single point, 2 runs (9 atoms): 9 s (80 k-points, light settings) and 25 s (30 k-points, spin-polarised) on 4 vCPUs (Intel Xeon).", "r²SCAN single point, 2 runs (9 atoms, 80 k-points, spin-polarised, light settings): 13 to 20 s each on 16 vCPUs (Intel Xeon).", "r²SCAN relaxation, 4 runs (9 atoms, spin-polarised): from 79 s (216 k-points, 4 steps) to 6.5 min (96 k-points, 19 steps) on 16 vCPUs, summing to 14 min.", "r²SCAN single point with band energies (9 atoms, 216 k-points, bands at 172 k-points, spin-polarised): 1.8 min on 16 vCPUs (Intel Xeon).", "r²SCAN single point with density of states (9 atoms, 48 k-points, 384-point k-mesh for the density of states, spin-polarised): 35 s on 16 vCPUs (Intel Xeon).", "r²SCAN+SOC single point with density of states (9 atoms, 48 k-points, 384-point k-mesh for the density of states): 89 s on 16 vCPUs (Intel Xeon).", "Together these used 4.9 vCPU-hours."]}}